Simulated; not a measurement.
{"material": "amorphous SiO₂/largely crystalline HfO₂ with an oxide layer of 75% Cs and 25% Mg", "family": "dipole layers between amorphous silica and largely crystalline hafnia", "design": {"dopant": "Cs", "codopant": "Mg", "share": 25}, "added_cations_1e14_per_cm2": {"Cs": 5.44, "Mg": 1.81}, "method": "Learned potentials made this structure. NEP89 quenched the two films, and PET-MAD relaxed them, and then, with every mass set to 25 u, melted the middle of the stack at 5000 K, held it at 3200 K for 4.5 ps, cooled it to 1400 K in 9 ps and then to 100 K, and relaxed it. r²SCAN at 500 eV (PAW, Γ point, dipole correction) then relaxed it for up to 12 steps, towards 0.12 eV/Å. Atoms tagged 0 stayed where the potentials put them, and those tagged 2 moved as one body. The undoped stacks' and crystalline oxides' values were calculated beforehand in the DFT code, with the same PAW files. A threshold shift is the vacuum step of a blank, which is the same stack with a layer of HfO₂, less this stack's.", "check_against_measurements": "This method missed its check: for six elements, differences between mean shifts were 0.32 V off, where 0.25 was allowed and predicting no change gives 0.44. That supports a large change's direction, and not its size. The other quantities are unchecked. No measured shift was compared for Cs.", "limits": "There is no silicon channel, gate metal or fixed charge, and the layer was put at the interface by hand. The potentials have no explicit long-range electrostatics. PET-MAD's energies favour large dipoles more than r²SCAN's do, so it probably exaggerates differences between layers. The slab's free faces can set its gap. The melt's height is fixed by an assumed volume for each oxide, which the added thickness mostly repeats.", "note": "This is one small glass. Its step scatters from glass to glass by 0.6 to 1.2 V, depending on the layer, so only the mean of many is a prediction. A state's shares are as the DFT code divides it among the atoms, and another division would give other shares.", "zero_of_the_shifts": "The blank only adds HfO₂ to HfO₂, which should shift nothing, yet its vacuum step lies 0.26 ± 0.05 V from that of the stack with no layer, for an unknown cause. So the zero of these shifts is unsure by about that much, and those from the blank were mostly more negative than the measured ones.", "threshold_shift_of_all_cells_V": {"mean": -1.752, "standard_error": 0.116, "cells": 122, "mean_from_the_stack_with_no_layer": -1.481}, "r2SCAN": {"vacuum_step_hafnia_less_silica_eV": 1.669, "slab_gap_eV": 2.165, "highest_filled_state_shares": {"Si": 0.0, "O": 0.89, "Hf": 0.06, "Cs": 0.05, "Mg": 0.0}, "lowest_empty_state_shares": {"Si": 0.3, "O": 0.68, "Hf": 0.0, "Cs": 0.02, "Mg": 0.0}, "threshold_shift_V": -3.501, "largest_force_left_eV_per_angstrom": 0.105, "dopants": {"Cs": {"effective_coordination_number": 6.05, "oxygen_bond_angstrom": 3.116, "share_of_its_oxygens_on_Si": 0.53, "share_of_its_oxygens_on_Hf": 0.56}, "Mg": {"effective_coordination_number": 4.32, "oxygen_bond_angstrom": 2.038, "share_of_its_oxygens_on_Si": 0.38, "share_of_its_oxygens_on_Hf": 0.75}}, "Si_O_Si_bridges": 45, "oxygens_on_one_Si": 6, "O_O_bonds": 0}, "structure_from_the_learned_potentials": {"cell_angstrom": [10.5, 10.5, 30.0], "elements": "Si O O O O Si O Si O O O O O O O O Si O O O O Si Si O Si Si Si Si O O O O O O O O O Si O O O Si Si O O O Si O Si Si Si Si O O Si O O O O O O O Si Si O O Si Si O Si O O Hf O O O Hf O O Hf O Hf Hf Hf O O O Hf Hf Hf O O O O O O O O O O O Hf O Hf Hf O O O Hf Hf O Hf O Hf O O O O O Hf Hf O O O O O Hf O O O O Hf Hf O Hf O O O O O O O Hf Hf O Cs O Cs O O Mg O Cs Cs Cs Cs Mg", "tags": "1111100110011010000000000111011101111111110010011001101101101011000000012121111111212112121212121221222211211111112122222122211122122111222212221111111111111", "positions_angstrom": [[1.132, 9.236, 11.066], [8.933, 6.007, 10.494], [8.082, 10.099, 13.021], [0.5, 7.812, 10.619], [4.164, 0.182, 10.33], [8.188, 0.898, 6.804], [1.486, 5.811, 5.156], [3.384, 0.079, 11.739], [6.877, 4.8, 11.835], [5.612, 6.841, 7.152], [10.018, 4.666, 8.415], [8.255, 3.454, 9.911], [0.116, 3.434, 11.073], [2.063, 1.444, 7.776], [8.628, 9.254, 10.438], [3.98, 1.221, 5.827], [5.26, 0.381, 6.398], [0.76, 6.857, 7.471], [5.217, 0.581, 7.998], [10.128, 4.132, 5.908], [8.543, 2.496, 7.131], [6.962, 6.324, 7.951], [1.515, 7.2, 6.065], [6.756, 0.891, 5.992], [4.861, 9.972, 9.106], [1.114, 4.664, 11.206], [9.45, 2.5, 10.482], [7.99, 1.24, 13.084], [9.312, 0.175, 5.83], [2.483, 1.429, 11.639], [0.438, 5.781, 12.178], [2.43, 4.065, 11.903], [3.102, 7.544, 6.278], [0.034, 9.926, 12.036], [4.359, 0.129, 13.011], [4.157, 2.802, 13.158], [6.228, 9.37, 9.702], [2.552, 2.636, 12.737], [1.553, 10.194, 9.84], [10.262, 1.569, 9.367], [6.627, 5.499, 9.304], [4.981, 1.484, 13.737], [1.259, 4.335, 5.869], [4.125, 8.691, 8.413], [1.557, 5.392, 9.801], [7.865, 5.227, 7.085], [2.407, 1.551, 6.145], [9.148, 7.748, 12.503], [9.944, 6.826, 11.42], [0.943, 5.465, 8.292], [9.067, 4.085, 7.164], [7.711, 9.164, 9.113], [6.438, 1.623, 13.055], [0.387, 9.993, 7.695], [9.03, 9.306, 12.008], [8.534, 1.714, 14.53], [1.448, 0.438, 5.449], [8.806, 1.698, 11.747], [6.966, 3.833, 15.021], [7.754, 7.709, 8.384], [1.766, 2.304, 14.036], [8.077, 10.421, 8.15], [7.657, 4.922, 10.507], [7.833, 2.636, 15.716], [0.643, 8.482, 5.512], [5.111, 9.277, 6.073], [0.287, 9.986, 6.072], [4.492, 8.036, 6.956], [2.027, 2.975, 5.412], [0.948, 0.635, 8.696], [1.867, 4.512, 7.372], [6.932, 1.85, 16.847], [8.612, 9.798, 23.306], [8.926, 3.27, 16.696], [4.731, 9.791, 24.792], [7.24, 6.534, 16.82], [5.029, 1.014, 20.643], [1.931, 10.265, 17.379], [9.061, 9.761, 21.158], [2.829, 4.379, 20.67], [6.493, 4.433, 18.168], [9.836, 7.941, 20.6], [0.777, 1.037, 24.403], [4.96, 8.244, 20.709], [7.496, 1.049, 23.023], [2.916, 5.035, 18.809], [8.879, 4.589, 19.048], [6.028, 1.044, 24.416], [9.911, 4.615, 20.746], [3.369, 6.282, 23.312], [9.129, 1.294, 18.846], [1.922, 9.784, 24.83], [0.666, 6.22, 20.424], [4.731, 6.286, 24.794], [3.341, 6.355, 21.122], [1.923, 6.282, 24.831], [4.314, 3.719, 16.738], [7.176, 6.298, 24.844], [1.926, 2.783, 24.83], [3.681, 8.349, 19.108], [4.781, 4.542, 22.828], [0.779, 8.035, 24.407], [4.777, 1.039, 22.831], [0.778, 4.535, 24.406], [2.438, 10.188, 19.181], [1.179, 0.907, 20.094], [4.734, 2.794, 24.785], [1.028, 8.669, 19.753], [9.87, 1.034, 20.656], [2.154, 7.044, 19.286], [8.882, 2.806, 21.148], [7.885, 2.808, 18.57], [1.797, 6.928, 17.35], [6.04, 4.999, 16.341], [10.024, 1.049, 22.819], [3.731, 2.724, 21.178], [10.028, 8.043, 22.823], [4.781, 8.034, 22.834], [9.981, 9.798, 24.777], [6.028, 4.544, 24.418], [8.614, 6.298, 23.312], [4.061, 0.928, 18.858], [7.499, 8.046, 23.026], [7.177, 2.796, 24.838], [7.174, 9.796, 24.836], [1.069, 3.587, 20.472], [7.572, 6.23, 18.767], [6.1, 6.914, 19.825], [2.25, 1.034, 23.015], [9.982, 6.293, 24.785], [6.283, 2.113, 19.535], [8.612, 2.799, 23.308], [3.367, 9.785, 23.313], [6.091, 9.821, 20.587], [3.007, 5.444, 16.753], [1.996, 4.509, 15.488], [10.026, 4.546, 22.822], [2.255, 8.033, 23.022], [7.499, 4.551, 23.028], [2.251, 4.534, 23.017], [8.702, 6.285, 21.212], [9.984, 2.794, 24.779], [6.03, 8.042, 24.421], [3.367, 2.786, 23.308], [3.57, 9.897, 21.2], [4.658, 6.154, 12.8], [2.555, 9.172, 11.86], [4.586, 9.132, 16.334], [4.553, 6.233, 15.789], [4.658, 1.446, 15.285], [3.184, 2.906, 15.287], [8.929, 7.69, 18.89], [9.854, 5.661, 15.191], [4.499, 3.303, 9.549], [1.002, 2.499, 17.539], [9.737, 9.526, 16.788], [5.107, 2.094, 17.622]]}, "structure_after_r2SCAN": {"cell_angstrom": [10.5, 10.5, 30.0], "elements": "Si O O O O Si O Si O O O O O O O O Si O O O O Si Si O Si Si Si Si O O O O O O O O O Si O O O Si Si O O O Si O Si Si Si Si O O Si O O O O O O O Si Si O O Si Si O Si O O Hf O O O Hf O O Hf O Hf Hf Hf O O O Hf Hf Hf O O O O O O O O O O O Hf O Hf Hf O O O Hf Hf O Hf O Hf O O O O O Hf Hf O O O O O Hf O O O O Hf Hf O Hf O O O O O O O Hf Hf O Cs O Cs O O Mg O Cs Cs Cs Cs Mg", "tags": "1111100110011010000000000111011101111111110010011001101101101011000000012121111111212112121212121221222211211111112122222122211122122111222212221111111111111", "positions_angstrom": [[1.232, 9.276, 11.121], [9.019, 6.049, 10.497], [8.234, 10.191, 13.052], [0.606, 7.844, 10.674], [4.122, 0.229, 10.288], [8.188, 0.898, 6.804], [1.486, 5.811, 5.156], [3.495, 0.184, 11.798], [6.907, 4.905, 11.839], [5.612, 6.841, 7.152], [10.018, 4.666, 8.415], [8.336, 3.49, 9.994], [0.318, 3.485, 10.932], [2.063, 1.444, 7.776], [8.657, 9.281, 10.453], [3.98, 1.221, 5.827], [5.26, 0.381, 6.398], [0.76, 6.857, 7.471], [5.217, 0.581, 7.998], [10.128, 4.132, 5.908], [8.543, 2.496, 7.131], [6.962, 6.324, 7.951], [1.515, 7.2, 6.065], [6.756, 0.891, 5.992], [4.861, 9.972, 9.106], [1.264, 4.723, 11.203], [9.601, 2.564, 10.46], [8.28, 1.345, 13.054], [9.312, 0.175, 5.83], [2.542, 1.495, 11.891], [0.519, 5.788, 12.182], [2.576, 4.163, 11.918], [3.102, 7.544, 6.278], [0.12, 9.921, 12.087], [4.676, 0.249, 12.881], [4.527, 2.891, 12.768], [6.232, 9.374, 9.706], [2.881, 2.813, 12.847], [1.554, 10.242, 9.869], [10.279, 1.614, 9.28], [6.701, 5.503, 9.31], [5.381, 1.653, 13.452], [1.259, 4.335, 5.869], [4.125, 8.691, 8.413], [1.614, 5.465, 9.771], [7.865, 5.227, 7.085], [2.407, 1.551, 6.145], [9.206, 7.771, 12.506], [10.028, 6.85, 11.451], [0.943, 5.465, 8.292], [9.067, 4.085, 7.164], [7.728, 9.166, 9.137], [6.791, 1.782, 12.682], [0.387, 9.993, 7.695], [9.106, 9.332, 12.03], [8.807, 1.857, 14.476], [1.448, 0.438, 5.449], [9.177, 1.703, 11.746], [7.897, 4.279, 15.082], [7.754, 7.709, 8.384], [2.434, 2.708, 14.331], [8.077, 10.421, 8.15], [7.736, 4.978, 10.545], [8.553, 2.931, 15.732], [0.643, 8.482, 5.512], [5.111, 9.277, 6.073], [0.287, 9.986, 6.072], [4.492, 8.036, 6.956], [2.027, 2.975, 5.412], [0.948, 0.635, 8.696], [1.867, 4.512, 7.372], [7.685, 2.313, 16.973], [9.798, 10.295, 23.379], [9.871, 3.359, 16.556], [5.917, 10.288, 24.865], [8.455, 6.885, 16.942], [6.202, 1.465, 20.775], [3.103, 10.864, 17.47], [10.221, 10.242, 21.228], [3.985, 4.894, 20.764], [7.51, 4.818, 18.252], [10.984, 8.428, 20.667], [1.963, 1.534, 24.476], [6.072, 8.698, 20.772], [8.683, 1.546, 23.096], [4.089, 5.522, 18.87], [10.03, 4.959, 19.043], [7.214, 1.541, 24.49], [11.055, 5.076, 20.806], [4.555, 6.779, 23.385], [10.256, 1.728, 18.914], [3.108, 10.281, 24.904], [1.811, 6.721, 20.523], [5.917, 6.783, 24.867], [4.506, 6.885, 21.178], [3.11, 6.779, 24.904], [5.315, 4.198, 16.766], [8.362, 6.795, 24.918], [3.112, 3.28, 24.903], [4.791, 8.839, 19.158], [5.967, 5.039, 22.902], [1.965, 8.532, 24.481], [5.963, 1.536, 22.904], [1.964, 5.032, 24.48], [3.591, 10.704, 19.272], [2.31, 1.408, 20.168], [5.92, 3.291, 24.859], [2.142, 9.16, 19.751], [11.01, 1.517, 20.747], [3.275, 7.524, 19.34], [10.071, 3.293, 21.238], [9.004, 3.184, 18.57], [2.791, 7.314, 17.427], [7.117, 5.505, 16.45], [11.21, 1.546, 22.892], [4.908, 3.253, 21.24], [11.214, 8.54, 22.897], [5.967, 8.531, 22.907], [11.167, 10.295, 24.85], [7.214, 5.041, 24.492], [9.8, 6.795, 23.385], [5.174, 1.522, 19.032], [8.685, 8.543, 23.099], [8.363, 3.292, 24.912], [8.36, 10.293, 24.909], [2.232, 4.1, 20.505], [8.733, 6.658, 18.926], [7.197, 7.364, 19.855], [3.436, 1.531, 23.088], [11.169, 6.79, 24.858], [7.483, 2.612, 19.723], [9.798, 3.296, 23.381], [4.553, 10.282, 23.386], [7.222, 10.264, 20.585], [4.094, 5.944, 16.783], [3.275, 5.146, 15.252], [11.212, 5.043, 22.896], [3.441, 8.53, 23.095], [8.685, 5.048, 23.101], [3.437, 5.031, 23.09], [9.828, 6.741, 21.226], [11.171, 3.291, 24.852], [7.216, 8.539, 24.494], [4.553, 3.283, 23.382], [4.727, 10.382, 21.268], [4.921, 6.523, 13.059], [2.66, 9.274, 11.908], [6.223, 9.887, 16.731], [5.672, 6.828, 16.005], [5.352, 1.8, 15.003], [4.155, 3.344, 15.32], [10.022, 8.159, 18.976], [10.934, 5.887, 15.412], [4.79, 3.296, 9.798], [2.073, 2.99, 17.605], [11.105, 9.841, 16.851], [6.156, 2.996, 18.125]]}, "run_times": ["melt and quench of 2 cells with the learned potential PET-MAD, 64 runs (157 atoms): 2,923 to 5,324 s each on 4 vCPUs (AMD EPYC, Intel Xeon).", "r²SCAN relaxation, 126 runs (157 atoms): 111 to 1,093 s each on 16 vCPUs (AMD EPYC, Intel Xeon).", "HSE06 single point, 4 runs (157 atoms): 379 to 848 s each on 16 vCPUs (AMD EPYC, Intel Xeon)."]}